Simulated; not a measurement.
{"series": "Loss of OH2 from MMe3(OH2) as a neutral molecule, in the gas", "what_changes": "the central atom, M", "about": "These values are gathered from the members' own records, and the series may have further members that aren't given here. A pair of members is compared in the methods that have both. The methods disagree on it if two put it in opposite orders, each by more than any stated margin, and it's otherwise too close to tell if one is within that margin. Signs are counted likewise. A percentage is null where the mean size is within the margin. Agreement between methods doesn't show that they're right.", "quantities": [{"quantity": "the reaction's enthalpy at 298 K, in kJ/mol", "methods_and_checks": ["Single points, in Gaussian bases, on PBE0-D3(BJ) structures, with shared vibrational and spin–orbit terms. CCSD(T) is in a triple-zeta basis, with MP2's correction to quadruple zeta. A member may never have been made. The check that follows covers only the members that are marked as within it. On 25 measured binding enthalpies of neutral ligands (mostly CO on transition metals, and amines and ethers on group 13), ωB97M-V is off by a mean of 13 kJ/mol (12%), and misses the marks that were set beforehand."], "members": [{"member": "AuMe3(OH2)", "note": "It's within the check.", "ωB97M-V": 65.1, "PBE0-D3(BJ)": 60.2, "r²SCAN-D4": 66.2, "ωB97M(2)": 67.0, "CCSD(T)": 59.8}, {"member": "BMe3(OH2)", "note": "It's within the check.", "ωB97M-V": 7.9, "PBE0-D3(BJ)": 7.7, "r²SCAN-D4": 9.1, "ωB97M(2)": 8.3, "CCSD(T)": 8.8}, {"member": "AlMe3(OH2)", "note": "It's within the check.", "ωB97M-V": 65.3, "PBE0-D3(BJ)": 64.0, "r²SCAN-D4": 68.5, "ωB97M(2)": 63.9, "CCSD(T)": 65.3}, {"member": "GaMe3(OH2)", "note": "It's within the check.", "ωB97M-V": 38.1, "PBE0-D3(BJ)": 35.5, "r²SCAN-D4": 41.2, "ωB97M(2)": 38.2, "CCSD(T)": 37.8}, {"member": "InMe3(OH2)", "note": "It's within the check.", "ωB97M-V": 38.3, "PBE0-D3(BJ)": 34.6, "r²SCAN-D4": 40.3, "ωB97M(2)": 37.9, "CCSD(T)": 36.9}], "agreement": {"margin": 4.0, "all methods": {"on_each_member's_sign": {"agree": 5, "disagree": 0}, "on_each_pair's_order": {"agree": 8, "disagree": 0, "too_close_to_tell": 2}}, "PBE0-D3(BJ) against ωB97M-V": {"on_each_member's_sign": {"agree": 5, "disagree": 0}, "on_each_pair's_order": {"agree": 8, "disagree": 0, "too_close_to_tell": 2}, "mean_difference": -2.54, "mean_absolute_difference_as_percent_of_the_mean_size": 5.9, "mean_absolute_difference_in_changes_between_members_as_percent_of_their_mean_size": 8.3}, "r²SCAN-D4 against ωB97M-V": {"on_each_member's_sign": {"agree": 5, "disagree": 0}, "on_each_pair's_order": {"agree": 8, "disagree": 0, "too_close_to_tell": 2}, "mean_difference": 2.12, "mean_absolute_difference_as_percent_of_the_mean_size": 4.9, "mean_absolute_difference_in_changes_between_members_as_percent_of_their_mean_size": 4.3}, "ωB97M(2) against ωB97M-V": {"on_each_member's_sign": {"agree": 5, "disagree": 0}, "on_each_pair's_order": {"agree": 8, "disagree": 0, "too_close_to_tell": 2}, "mean_difference": 0.12, "mean_absolute_difference_as_percent_of_the_mean_size": 2.0, "mean_absolute_difference_in_changes_between_members_as_percent_of_their_mean_size": 5.2}, "CCSD(T) against ωB97M-V": {"on_each_member's_sign": {"agree": 5, "disagree": 0}, "on_each_pair's_order": {"agree": 8, "disagree": 0, "too_close_to_tell": 2}, "mean_difference": -1.22, "mean_absolute_difference_as_percent_of_the_mean_size": 3.7, "mean_absolute_difference_in_changes_between_members_as_percent_of_their_mean_size": 9.7}}}, {"quantity": "the length of the bond that breaks, in Å", "methods_and_checks": ["Relaxed in PBE0-D3(BJ), in the DFT code. On 33 measured gas-phase bond lengths, PBE0-D3(BJ) is off by a mean of 0.009 Å (0.5%), and passes the marks that were set beforehand."], "members": [{"member": "AuMe3(OH2)", "PBE0-D3(BJ)": 2.24}, {"member": "BMe3(OH2)", "PBE0-D3(BJ)": 1.843}, {"member": "AlMe3(OH2)", "PBE0-D3(BJ)": 2.061}, {"member": "GaMe3(OH2)", "PBE0-D3(BJ)": 2.276}, {"member": "InMe3(OH2)", "PBE0-D3(BJ)": 2.491}]}]}